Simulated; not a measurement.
{"formula": "Fe3O4", "space_group": "Fd-3m", "property": "relaxed structure and ground state", "method": {"name": "vdW-DF2", "program": "VASP 6.6.1", "in_general": "The crystal is relaxed with density functional theory in VASP, a plane-wave PAW code, using vdW-DF2, a nonlocal van der Waals functional, with spin. DFT starts from a learned potential's guess (PET-MAD or PET-OMat) where that lies near the starting structure, and from the starting structure too where the guess goes far. A few collinear magnetic orders are tried wherever a moment survives, and the relaxation keeps the starting symmetry unless such an order lowers it. All this is at 0 K, for perfectly ordered crystals, without zero-point energy, spin–orbit coupling or a Hubbard U. VASP gives the energies, forces and stresses, and our own optimiser moves the atoms and the cell, with the stress corrected for the finite cutoff.", "caveats": ["This functional's exchange is a GGA's, which makes a magnetic insulator's gap far too narrow, or closes it. In our test rev-vdW-DF2 gave NiCl₂ 1.0 eV, where HSE06 gave 4.2.", "The ground state's runs didn't search the filling of the open d or f shell, so a state of lower energy, perhaps with a gap, may have been missed."]}, "notes": ["This functional's exchange is a GGA's, which makes a magnetic insulator's gap far too narrow, or closes it. In our test rev-vdW-DF2 gave NiCl₂ 1.0 eV, where HSE06 gave 4.2."], "values": {"volume_Å3_per_atom": 11.13, "density_g_per_cm3": 4.93, "formation_energy_eV_per_atom": -1.563, "band_gap_eV": 0.0, "magnetic_order": "ferrimagnetic", "net_spin_moment_μB_per_formula_unit": 4.0, "largest_atomic_spin_moment_μB": 3.42}, "structure": {"origin_choice": 2, "cell": {"a": 8.542}, "sites": [["Fe", "8a", 0.125, 0.125, 0.125], ["Fe", "16d", 0.5, 0.5, 0.5], ["O", "32e", 0.2546, 0.2546, 0.2546]], "relaxed_in": "vdW-DF2", "starting_structure": "a measured one from the Crystallography Open Database", "before_relaxation": {"space_group": "Fd-3m", "origin_choice": 2, "cell": {"a": 8.395}, "sites": [["Fe", "8a", 0.125, 0.125, 0.125], ["Fe", "16d", 0.5, 0.5, 0.5], ["O", "32e", 0.2546, 0.2546, 0.2546]]}}, "measured": ["Measured at 293 K: a = 8.395 Å (Gatta et al., Physics and Chemistry of Minerals, 2007; COD 9010939). The relaxed volume is 5.3% larger. In the measured cell, the relaxed fractional coordinates put every atom within 0.01 Å of its measured place."], "notes_on_the_results": {"notes": ["Relaxed Fe₃O₄: space group Fd-3m, 14 atoms in the primitive cell, 11.13 Å³ per atom, 4.93 g/cm³", "Neighbours: Fe1 has 4 O at 1.92 Å [FeO₄ tetrahedron]. Fe2 has 6 O at 2.10 Å [FeO₆ octahedron]. O has 4 Fe (1 at 1.92 and 3 at 2.10 Å). The shortest Fe–Fe distance is 3.02 Å.", "Formation energy: −1.563 eV per atom, from ferromagnetic bcc Fe (space group Im-3m) and O₂ molecules.", "Magnetism: ferrimagnetic, with a net moment of 4.00 μB per formula unit (μ₀M = 0.598 T). Spins are parallel out to 3.02 Å, and opposed in all of the Fe1–Fe2 pairs at 3.54 Å and in none of the Fe1–Fe1 pairs at 3.70 Å. The moments within atomic spheres, whose radii are about 0.4 of each atom's shortest bond and so grow with it, are Fe1 −3.23, Fe2 3.42, O 0.08 μB.", "This is the lowest state found from 19 collinear starts. On the structure relaxed from parallel spins, rougher runs with fewer k-points give the states these energies in meV per Fe, by the share of pairs that are opposed: this order (none of Fe2–Fe2 at 3.07 Å and all of Fe1–Fe2 at 3.60 Å), −369; half of Fe2–Fe2 at 3.07 Å and 3/4 of Fe1–Fe2 at 3.60 Å, −282; 2/3 of Fe2–Fe2 at 3.07 Å and half of Fe1–Fe2 at 3.60 Å, −213; parallel, 0. With each relaxed and with the full k-points, this state lies 403 meV per Fe below parallel spins. The list leaves out further states, from −210 up.", "Band gap (vdW-DF2): none, so it is a metal. The density of states at the Fermi level, averaged over about 0.1 eV, is 0.56 per eV per atom. Its spin polarisation is 100%, in favour of the minority spin. It is a half-metal: the majority spin has a gap of 0.64 eV, with the Fermi level 0.27 eV above the gap's lower edge."]}, "run_times": {"this_calculation": ["VASP, vdW-DF2 single point, 23 runs (14 atoms): from 54 s (5×5×5 k-mesh, light settings) to 3.7 min (5×5×5 k-mesh, spin-polarised, light settings) on 16 vCPUs, summing to 53 min.", "VASP, vdW-DF2 single point, 2 runs (28 atoms, spin-polarised, light settings): 3.0 min (64 k-points) and 13 min (54 k-points) on 32 vCPUs.", "The learned potential PET-OMat, finite-difference Hessian to precondition DFT's relaxation, 2 runs (14 atoms): 9 to 14 s each on 4 vCPUs (AMD EPYC).", "VASP, vdW-DF2 relaxation, 2 runs (14 atoms, 5×5×5 k-mesh, spin-polarised): 5.8 min (5 steps) and 10 min (4 steps) on 16 vCPUs (AMD EPYC).", "VASP, vdW-DF2 single point with band energies (14 atoms, 7×7×7 k-mesh, bands at 49 k-points, spin-polarised): 4.9 min on 16 vCPUs (AMD EPYC).", "Together these used 28 vCPU-hours."]}}